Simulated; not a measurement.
{"formula": "CsSnS3", "space_group": "P-1", "property": "Bader charges", "method": {"name": "r²SCAN+rVV10, with Bader's analysis of the density", "program": "our DFT code", "known_error": "In our tests on over 100 crystals, our DFT code's and VASP's mean charges of an element differed by 0.01 e in the median, and by about 0.3 e at most, in perchlorates, where our DFT code's match a calculation with all the electrons."}, "notes": ["Sites are numbered by element in the order of the structure's list, and are given only where an element's atoms differ by 0.05 e or more.", "A Bader charge is not an oxidation state: in a salt it's usually smaller, and in an alloy it also counts how the atoms share the space.", "Our own script averages the atoms' charges, and gives any maximum of the density on a bond between two like atoms of a non-metal or metalloid to those atoms.", "The values leave out spin–orbit coupling.", "The remaining notes are on the crystal's structure and ground state.", "The gap in r²SCAN+rVV10 is typically 20 to 30% too narrow, by our tests."], "structure": {"cell": {"a": 6.794, "b": 7.002, "c": 7.706, "alpha": 94.4, "beta": 115.46, "gamma": 109.41}, "sites": [["Cs", "2i", 0.2342, 0.1845, 0.3703], ["Sn", "2i", 0.2242, 0.5166, 0.9259], ["S", "2i", 0.1695, 0.6109, 0.6066], ["S", "2i", 0.2217, 0.6971, 0.2066], ["S", "2i", 0.3386, 0.2235, 0.9463]], "relaxed_in": "r²SCAN+rVV10", "starting_structure": "a calculated one from the Materials Project"}, "values": {"mean_charges_e": {"Cs": 0.83, "Sn": 1.63, "S": -0.82}, "charges_of_unlike_sites_e": {"S1": -0.52, "S2": -0.97, "S3": -0.97}, "mean_basin_volumes_Å3": {"Cs": 38.2, "Sn": 16.7, "S": 32.0}}, "ground_state": {"method": "r²SCAN+rVV10", "program": "our DFT code", "energy_above_hull_meV_per_atom": 0, "magnetic_order": "none"}, "run_times": {"this_property": ["Our DFT code, r²SCAN+rVV10 single point with Bader charges (10 atoms, 150 k-points): 13 s on 16 vCPUs (AMD EPYC)."]}}